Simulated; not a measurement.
{"formula": "FeNi6Ge", "space_group": "P4/mmm", "property": "band gap", "method": {"name": "HSE06, without phonons or spin–orbit coupling", "program": "dft", "known_error": "In our tests HSE06 closed several narrow gaps, of up to 0.3 eV, and an optical one of 0.75 eV. A zero can also be false where the real crystal has a lower symmetry."}, "notes": ["The remaining notes are on the crystal's structure and ground state.", "r²SCAN puts the magnetic metals Cr, Fe and Co too low in energy beside many of their compounds, so one that has been made can seem unstable, most of all where that element is among its competing phases.", "r²SCAN can give a metal moments that are too large, or that the real one lacks, and can choose the wrong order."], "caution": "The crystal's structure or ground state is in some doubt; see the notes after the results.", "values": {"band_gap_eV": 0.0}, "structure": {"cell": {"a": 3.53, "c": 7.044}, "sites": [["Fe", "1a", 0, 0, 0], ["Ni", "1c", 0.5, 0.5, 0], ["Ni", "1d", 0.5, 0.5, 0.5], ["Ni", "4i", 0, 0.5, 0.2464], ["Ge", "1b", 0, 0, 0.5]], "relaxed_in": "r²SCAN", "starting_structure": "a calculated one from the Alexandria database"}, "ground_state": {"method": "r²SCAN", "program": "dft", "energy_above_hull_meV_per_atom": 16, "band_gap_eV": 0.0, "magnetic_order": "ferromagnetic", "kind_of_order_is_decided_in_this_method": false}, "notes_on_the_results": {"notes": ["Neither spin has a gap at the Fermi level in HSE06.", "The remaining notes are on the crystal's structure and ground state.", "The magnetic order is undecided, since the lowest states are too close to rank with confidence."]}, "run_times": {"this_property": ["HSE06 single point with band energies (8 atoms, 216 k-points, bands at 5 k-points, spin-polarised): 73 s on 16 vCPUs (Intel Xeon).", "HSE06 single point (8 atoms, 216 k-points, spin-polarised): 43 s on 16 vCPUs (Intel Xeon).", "Together these used 31 vCPU-minutes."]}}